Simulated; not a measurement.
{"formula": "C9H6BrClO", "space_group": "P2_1/c", "property": "effective masses", "method": {"name": "r²SCAN+rVV10 without spin–orbit coupling or phonons, as the bare bands' conductivity masses, averaged over each edge's carriers at 300 K", "program": "The DFT code and BoltzTraP2 26.3.1"}, "notes": ["A carrier's mass is the harmonic mean over directions.", "The distance to the next band is the least at one k-point, among the states within 0.1 eV of the edge.", "Coordinates of k are in the reciprocal axes of the conventional cell.", "The remaining notes are on the crystal's structure and ground state.", "In a crystal of molecules, the gap in r²SCAN+rVV10 was typically 35 to 45% narrower than by G₀W₀ in our tests."], "caution": "Some of these results are doubtful; see the notes after them.", "values": {"electron_mass_mₑ": 2.5, "electron_masses_by_direction_mₑ": {"at 2° from [10−1]": 1.5, "at 22° from the normal to the bc plane": 2.4, "along b": 9.1}, "electron_density_of_states_mass_mₑ": 3.0, "effective_density_of_conduction_states_at_300_K_per_cm3": 1.3e+20, "conduction_bottom_at": "Γ", "distance_to_the_next_conduction_band_eV": 0.0, "hole_mass_mₑ": 8.6, "hole_masses_by_direction_mₑ": {"along b": 6.3, "at 4° from a": 7.2, "at 4° from the normal to the ab plane": 20}, "hole_density_of_states_mass_mₑ": 9.4, "effective_density_of_valence_states_at_300_K_per_cm3": 7.3e+20, "valence_top_at": "zone-boundary point k = (0.5, 0, 0)", "distance_to_the_next_valence_band_eV": 0.0}, "structure": {"cell": {"a": 7.551, "b": 8.101, "c": 15.291, "beta": 116.66}, "sites": [["C", "4e", 0.1775, 0.1589, 0.2838], ["C", "4e", 0.1858, 0.1425, 0.4552], ["C", "4e", 0.2115, 0.0779, 0.3779], ["C", "4e", 0.2178, 0.0389, 0.5333], ["C", "4e", 0.271, 0.5863, 0.8798], ["C", "4e", 0.2722, 0.6265, 0.0344], ["C", "4e", 0.2846, 0.0469, 0.2429], ["C", "4e", 0.2981, 0.621, 0.7928], ["C", "4e", 0.3002, 0.6909, 0.9576], ["H", "4e", 0.02, 0.1666, 0.2336], ["H", "4e", 0.1423, 0.23, 0.9548], ["H", "4e", 0.1983, 0.0869, 0.5947], ["H", "4e", 0.2926, 0.7041, 0.096], ["H", "4e", 0.3465, 0.6822, 0.4581], ["H", "4e", 0.4357, 0.0903, 0.2646], ["O", "4e", 0.3295, 0.7524, 0.7641], ["Br", "4e", 0.2677, 0.1102, 0.7995], ["Cl", "4e", 0.1696, 0.0341, 0.1131]], "relaxed_in": "r²SCAN+rVV10", "starting_structure": "a measured one from the Crystallography Open Database"}, "ground_state": {"method": "r²SCAN+rVV10", "program": "dft", "energy_above_hull_meV_per_atom": 219, "magnetic_order": "none"}, "notes_on_the_results": {"notes": ["HSE06 puts the valence top at zone-boundary point k = (0.5, 0.5, 0), so the holes' masses may differ from these.", "The remaining notes are on the crystal's structure and ground state.", "Its volume ends 7% smaller than in the measured structure from which it began. The calculation leaves out thermal and zero-point expansion."], "on_the_method": {"known_error": "We have no test on crystals of molecules or on bands as narrow as its holes', whose masses depend strongly on the functional, and whose real carriers often hop as small polarons."}}, "run_times": {"this_property": ["r²SCAN+rVV10 single point with band energies, 5 runs (72 atoms, 12 k-points): from 31 s (bands at 24 k-points) to 2.2 min (bands at 320 k-points) on 16 vCPUs (Intel Xeon), summing to 8.2 min.", "BoltzTraP2, band interpolation and Boltzmann transport (72 atoms, 11 bands, 448 irreducible k-points): 5 s on 4 vCPUs (Intel Xeon).", "Together these used 2.2 vCPU-hours."]}}